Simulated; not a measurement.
{"material": "amorphous GaNdO₃ on 4H-SiC", "family": "amorphous insulators on GaN and silicon carbide", "design": {"channel": "4H-SiC", "host": "Nd", "guest": "Ga", "share": 0.5, "nitrogen": 0}, "what": "one cell of amorphous GaNdO₃", "formula": "Ga21Nd21O63", "method": "Quenched from the melt with the learned potential PET-MAD, which also gave the vibrations, and relaxed with its cell in r²SCAN (our DFT code). The gap with vibrations is from one snapshot, so its difference from the gap at rest is noisy. A gap is at Γ. It passes over one filled level for every 20 anions, and up to as many empty ones that are spread over fewer than ten atoms. The optical permittivity is from r²SCAN in VASP.", "check_against_measurements": {"summary": "Barriers for holes were compared with 18 photoemission values from three groups, mostly of simple oxides on GaN. A change of insulator within one group's values was 0.63 eV off, against 1.03 eV for predicting no change, but among the metal oxides alone it was hardly better than predicting no change. Barriers for electrons failed the same check (1.6 eV off, no better than no change), and oxynitrides, the interface's own dipole and the other properties are unchecked.", "properties": {"barrier for holes": {"bar": "missed, with an error in a change of 0.63 eV, where 0.5 was allowed and predicting no change gives 1.03", "least_change_taken_as_resolved": "0.65 eV"}}, "failed": {"barrier for electrons": "an error in a change of 1.63 eV, against a bar of 0.50 and 1.60 for predicting no change"}}, "known_limit": "Against 12 measured cases on GaN and SiC, ten of this method's conduction edges were within about 0.8 eV, as often high as low. MgO's was about 3 eV too low, and that of an oxide of Al and Ti 1.5 eV too high. So a change in the barrier for electrons between insulators was no better than predicting none. Where our DFT code holds a lanthanide's 4f shell in the core, it uses pslibrary's PAW files with an added f projector. That projector was set by agreement with VASP, so a repeat in VASP isn't wholly independent.", "caveats": ["The learned potential treated Nd as La. DFT has Nd with its 4f shell in the core, so the edges leave out any 4f levels.", "By our own rule, a cell is partly crystallised if its cations' strongest Bragg peak is over half a perfect crystal's. Glassy ones have 0.15 to 0.4 of it, and some lie between.", "The hybrid's gaps of these glasses can miss those of real films by about 2 eV either way. Silica's is 9.9 eV against a measured 8.9 (Afanas'ev and Stesmans, 2000), and MgO's barriers on GaN are 2.3 eV for holes and 0.1 for electrons, against a measured 1.2 and 2.8 (Supardan and colleagues, 2019)."], "quench_ps": 13.8, "partly_crystallised": false, "density_g_cm3": 5.951, "optical_permittivity_zz": 3.725, "gap_ev": {"r2scan": 3.352, "hse06": 4.363, "dielectric_dependent_pbe0": 5.265, "dielectric_dependent_pbe0_with_vibrations": 5.327}, "cations": {"Ga": {"anions_around": 4.143, "median_bond_angstrom": 1.85}, "Nd": {"anions_around": 6.952, "median_bond_angstrom": 2.433}}, "largest_force_left_ev_angstrom": 0.059, "structure_from_learned_potential": {"lattice_angstrom": [[11.669, 0.0, 0.0], [0.0, 11.669, 0.0], [0.0, 0.0, 11.669]], "sites_fractional": [["Ga", 0.0597, 0.9528, 0.5028], ["O", 0.2386, 0.2235, 0.7235], ["O", 0.3647, 0.0074, 0.9615], ["Ga", 0.9612, 0.5688, 0.5632], ["Nd", 0.6037, 0.3499, 0.0032], ["O", 0.9088, 0.069, 0.026], ["O", 0.8798, 0.6683, 0.1605], ["Nd", 0.1665, 0.4405, 0.3595], ["O", 0.0586, 0.5313, 0.2025], ["O", 0.5879, 0.7473, 0.8812], ["O", 0.5131, 0.6298, 0.3724], ["O", 0.6022, 0.2417, 0.3893], ["O", 0.9945, 0.1606, 0.7668], ["O", 0.7375, 0.9232, 0.1132], ["Nd", 0.8397, 0.037, 0.6578], ["Ga", 0.7875, 0.5009, 0.776], ["Nd", 0.4427, 0.4489, 0.7662], ["O", 0.3485, 0.158, 0.4681], ["Ga", 0.1634, 0.6432, 0.1716], ["Nd", 0.657, 0.2728, 0.5856], ["O", 0.9387, 0.3915, 0.3245], ["Ga", 0.3511, 0.1791, 0.6237], ["Ga", 0.297, 0.0813, 0.0852], ["Nd", 0.4974, 0.9309, 0.5439], ["O", 0.2708, 0.6346, 0.0538], ["O", 0.6558, 0.4168, 0.7817], ["O", 0.3337, 0.8867, 0.3921], ["Nd", 0.7384, 0.0193, 0.3654], ["O", 0.0787, 0.6427, 0.6363], ["O", 0.2652, 0.4709, 0.6645], ["O", 0.1183, 0.7892, 0.1479], ["O", 0.8045, 0.1546, 0.2272], ["Ga", 0.6587, 0.8258, 0.7622], ["Ga", 0.9134, 0.553, 0.284], ["O", 0.5842, 0.954, 0.8175], ["Nd", 0.9808, 0.758, 0.7746], ["O", 0.0217, 0.4217, 0.5449], ["O", 0.1346, 0.0844, 0.5594], ["O", 0.3898, 0.0803, 0.2114], ["Nd", 0.1538, 0.0414, 0.7632], ["Ga", 0.6382, 0.6268, 0.9638], ["O", 0.0017, 0.305, 0.0214], ["Ga", 0.2527, 0.7551, 0.4083], ["Ga", 0.2924, 0.3456, 0.0192], ["Nd", 0.93, 0.8591, 0.0554], ["Nd", 0.9362, 0.4924, 0.0191], ["O", 0.0462, 0.907, 0.6589], ["Ga", 0.1078, 0.9127, 0.2545], ["O", 0.4074, 0.8376, 0.1418], ["O", 0.1052, 0.8207, 0.4057], ["Nd", 0.6789, 0.6218, 0.4975], ["Nd", 0.443, 0.5724, 0.1834], ["Ga", 0.7641, 0.0794, 0.0947], ["Ga", 0.2328, 0.6231, 0.6606], ["O", 0.8394, 0.6031, 0.6594], ["O", 0.7827, 0.5955, 0.9087], ["O", 0.5498, 0.3918, 0.1915], ["O", 0.0539, 0.6401, 0.9348], ["O", 0.6636, 0.0402, 0.5496], ["O", 0.9419, 0.6415, 0.4188], ["O", 0.3811, 0.0337, 0.6827], ["O", 0.9158, 0.4145, 0.8144], ["O", 0.78, 0.3793, 0.0749], ["O", 0.3571, 0.4341, 0.4043], ["O", 0.3095, 0.4139, 0.161], ["O", 0.6164, 0.7839, 0.6169], ["O", 0.4201, 0.3, 0.9314], ["O", 0.177, 0.254, 0.3237], ["Nd", 0.0374, 0.1837, 0.1597], ["O", 0.754, 0.7843, 0.352], ["O", 0.1631, 0.9989, 0.1259], ["Nd", 0.2493, 0.8375, 0.991], ["Nd", 0.5635, 0.8945, 0.0212], ["O", 0.5227, 0.5187, 0.5924], ["O", 0.9008, 0.9237, 0.4801], ["Nd", 0.7281, 0.3457, 0.2771], ["O", 0.623, 0.6943, 0.1122], ["O", 0.0972, 0.0364, 0.3517], ["O", 0.2542, 0.6376, 0.3019], ["O", 0.7492, 0.5522, 0.2981], ["O", 0.6462, 0.1367, 0.0071], ["O", 0.0797, 0.8895, 0.9024], ["O", 0.555, 0.953, 0.3461], ["Ga", 0.4216, 0.5553, 0.4785], ["Ga", 0.9136, 0.8017, 0.3762], ["O", 0.4747, 0.2641, 0.6765], ["O", 0.8534, 0.1958, 0.5051], ["Nd", 0.1044, 0.3565, 0.7366], ["O", 0.2647, 0.6804, 0.8059], ["Ga", 0.2011, 0.5865, 0.9181], ["O", 0.5162, 0.5287, 0.9733], ["Ga", 0.4217, 0.9322, 0.2676], ["Ga", 0.7331, 0.6944, 0.2223], ["Nd", 0.4244, 0.2678, 0.302], ["Ga", 0.9014, 0.3397, 0.4753], ["O", 0.7695, 0.4259, 0.5026], ["O", 0.8121, 0.8633, 0.7787], ["O", 0.9458, 0.8957, 0.2486], ["O", 0.2158, 0.4322, 0.9057], ["Ga", 0.1978, 0.1346, 0.4239], ["O", 0.7256, 0.1704, 0.7516], ["O", 0.3139, 0.6738, 0.5323], ["Nd", 0.8604, 0.2265, 0.894], ["Nd", 0.5058, 0.1218, 0.8311], ["O", 0.2183, 0.2102, 0.0504]]}, "structure_after_r2scan": {"lattice_angstrom": [[11.298, 0.017, 0.429], [0.017, 11.879, -0.081], [0.429, -0.081, 11.455]], "sites_fractional": [["Ga", 0.0663, 0.9382, 0.5151], ["O", 0.2118, 0.2222, 0.7383], ["O", 0.3755, 0.009, 0.9648], ["Ga", 0.9599, 0.5563, 0.5704], ["Nd", 0.6151, 0.3621, 0.999], ["O", 0.9106, 0.1047, 0.0334], ["O", 0.8777, 0.7238, 0.0751], ["Nd", 0.1698, 0.4351, 0.3377], ["O", 0.0494, 0.5554, 0.2016], ["O", 0.5727, 0.7456, 0.8835], ["O", 0.5319, 0.6048, 0.3701], ["O", 0.5876, 0.2566, 0.4006], ["O", 0.9482, 0.0857, 0.7877], ["O", 0.7353, 0.9499, 0.1151], ["Nd", 0.8044, 0.0123, 0.6785], ["Ga", 0.78, 0.4874, 0.7711], ["Nd", 0.4439, 0.4393, 0.773], ["O", 0.3197, 0.1828, 0.48], ["Ga", 0.1608, 0.6664, 0.1831], ["Nd", 0.6612, 0.2735, 0.584], ["O", 0.9468, 0.3771, 0.2981], ["Ga", 0.3389, 0.1855, 0.6358], ["Ga", 0.2918, 0.0836, 0.0909], ["Nd", 0.4938, 0.9306, 0.5457], ["O", 0.2695, 0.6456, 0.0556], ["O", 0.6477, 0.4018, 0.7774], ["O", 0.3533, 0.8666, 0.406], ["Nd", 0.7519, 0.0226, 0.3696], ["O", 0.0764, 0.6304, 0.6402], ["O", 0.2708, 0.4785, 0.6782], ["O", 0.1291, 0.8106, 0.1482], ["O", 0.7884, 0.1653, 0.2404], ["Ga", 0.658, 0.81, 0.7588], ["Ga", 0.9158, 0.5331, 0.3072], ["O", 0.6136, 0.9546, 0.8122], ["Nd", 0.9982, 0.7533, 0.7845], ["O", 0.0276, 0.4207, 0.5199], ["O", 0.0866, 0.089, 0.572], ["O", 0.3797, 0.0848, 0.2196], ["Nd", 0.1388, 0.0366, 0.7617], ["Ga", 0.6212, 0.6306, 0.9697], ["O", 0.0287, 0.3369, 0.9756], ["Ga", 0.2509, 0.7498, 0.4163], ["Ga", 0.3082, 0.3438, 0.0241], ["Nd", 0.9458, 0.9065, 0.0618], ["Nd", 0.9186, 0.5054, 0.0321], ["O", 0.1005, 0.8742, 0.6541], ["Ga", 0.1081, 0.9314, 0.2549], ["O", 0.4065, 0.8557, 0.1412], ["O", 0.0934, 0.7996, 0.4035], ["Nd", 0.6832, 0.6253, 0.4964], ["Nd", 0.4435, 0.5628, 0.1953], ["Ga", 0.7538, 0.1048, 0.1], ["Ga", 0.2354, 0.6263, 0.6675], ["O", 0.8227, 0.5933, 0.6605], ["O", 0.7574, 0.5526, 0.9229], ["O", 0.5489, 0.3887, 0.1911], ["O", 0.0566, 0.5822, 0.8938], ["O", 0.6526, 0.0481, 0.5522], ["O", 0.9213, 0.6322, 0.432], ["O", 0.3757, 0.0395, 0.6838], ["O", 0.9061, 0.3917, 0.7747], ["O", 0.799, 0.3439, 0.0703], ["O", 0.3526, 0.4352, 0.403], ["O", 0.3023, 0.4102, 0.1702], ["O", 0.6158, 0.784, 0.61], ["O", 0.4417, 0.2898, 0.9355], ["O", 0.1427, 0.2455, 0.327], ["Nd", 0.0273, 0.2226, 0.1364], ["O", 0.7663, 0.769, 0.3395], ["O", 0.1366, 0.0261, 0.1264], ["Nd", 0.2698, 0.8368, 0.9823], ["Nd", 0.5742, 0.8992, 0.0218], ["O", 0.5286, 0.5181, 0.597], ["O", 0.8988, 0.9139, 0.5023], ["Nd", 0.7219, 0.3496, 0.2774], ["O", 0.6166, 0.703, 0.1162], ["O", 0.1588, 0.0011, 0.3804], ["O", 0.2568, 0.6365, 0.3017], ["O", 0.7863, 0.5508, 0.2248], ["O", 0.6499, 0.1549, 0.9977], ["O", 0.0934, 0.8826, 0.9052], ["O", 0.5583, 0.9699, 0.3473], ["Ga", 0.4256, 0.5436, 0.4849], ["Ga", 0.9197, 0.8, 0.3862], ["O", 0.4692, 0.262, 0.6808], ["O", 0.8445, 0.1963, 0.4895], ["Nd", 0.111, 0.3833, 0.7803], ["O", 0.2648, 0.6935, 0.8117], ["Ga", 0.2137, 0.5856, 0.9229], ["O", 0.502, 0.527, 0.9849], ["Ga", 0.4218, 0.9411, 0.2757], ["Ga", 0.7571, 0.7066, 0.19], ["Nd", 0.4215, 0.2625, 0.3131], ["Ga", 0.9126, 0.3294, 0.4588], ["O", 0.7759, 0.4283, 0.4693], ["O", 0.8178, 0.8315, 0.7741], ["O", 0.9425, 0.9185, 0.2686], ["O", 0.2636, 0.4398, 0.909], ["Ga", 0.1688, 0.1454, 0.4409], ["O", 0.7096, 0.1744, 0.7521], ["O", 0.3195, 0.6687, 0.5326], ["Nd", 0.8519, 0.2269, 0.8804], ["Nd", 0.5128, 0.1233, 0.8283], ["O", 0.2243, 0.2155, 0.0517]]}, "run_times": ["r²SCAN and HSE06 on the channel's crystal in our DFT code (8 atoms): 8 s on 16 vCPUs (Intel Xeon).", "melt, quench and vibrations of the glass with PET-MAD, 6 runs (105 atoms): 993 to 2,172 s each on 4 vCPUs (AMD EPYC, Intel Xeon).", "r²SCAN relaxation of the glass in our DFT code, 6 runs (105 atoms): 308 to 794 s each on 16 vCPUs (AMD EPYC, Intel Xeon).", "levels of the glass in our DFT code, once with HSE06 and twice with dielectric-dependent PBE0, 6 runs (105 atoms): 303 to 572 s each on 16 vCPUs (AMD EPYC, Intel Xeon).", "melt and quench of the insulator on the channel with PET-MAD, 10 runs (280 atoms): 1,232 to 1,582 s each on 16 vCPUs (AMD EPYC).", "r²SCAN relaxation of the stack in our DFT code, 10 runs (376 atoms): 237 to 1,007 s each on 16 vCPUs (Intel Xeon)."]}